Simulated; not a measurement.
{"formula": "FrRa2Nb3O10", "space_group": "P4/mmm", "property": "spin–orbit splittings at the band edges", "method": {"name": "r²SCAN with spin–orbit coupling", "program": "dft", "known_error": "In our tests on 11 semiconductors with no atom heavier than tellurium, r²SCAN's split-off energies were typically 5% under the measured ones (in Carrier and Wei, arXiv:cond-mat/0403409), while its gaps are usually too narrow, and its spin splittings have had only one test against measurement (Sakano et al., arXiv:1205.3005)."}, "notes": ["The bands, and so the gap, were made self-consistent with spin–orbit coupling, with no atom moved.", "The crystal has an inversion, which with time reversal keeps every level twofold, so no band's spins are split.", "Coordinates of k are in the reciprocal axes of the conventional cell.", "The remaining notes are on the crystal's structure and ground state.", "Nearly all the compounds of Fr and Ra from which the hull is built are copies of like elements' compounds, so a missing competing phase is likelier than usual.", "The gap in r²SCAN is typically 20 to 30% too narrow, by our tests.", "With spin–orbit coupling a gap in r²SCAN is usually too narrow, so it needn't be nearer the real one than the gap without."], "values": {"r²SCAN_gap_without_the_coupling_eV": 1.96, "r²SCAN_gap_with_the_coupling_eV": 1.85, "valence_top_at": "A", "conduction_bottom_at": "near k = (0, 0, 0.1)", "valence_spin_splitting_meV": 0, "valence_spin_splitting_coefficient_α_eV_Å": 0, "conduction_spin_splitting_meV": 0, "conduction_spin_splitting_coefficient_α_eV_Å": 0}, "structure": {"cell": {"a": 3.99, "c": 16.306}, "sites": [["Fr", "1a", 0, 0, 0], ["Ra", "2g", 0, 0, 0.3567], ["Nb", "1d", 0.5, 0.5, 0.5], ["Nb", "2h", 0.5, 0.5, 0.2058], ["O", "2e", 0, 0.5, 0.5], ["O", "2h", 0.5, 0.5, 0.0986], ["O", "2h", 0.5, 0.5, 0.3792], ["O", "4i", 0, 0.5, 0.2302]], "relaxed_in": "r²SCAN", "starting_structure": "a guess, made by putting other elements into another crystal's structure, with its cell estimated from like compounds, by learned potentials and a fit to DFT's volumes"}, "ground_state": {"method": "r²SCAN", "program": "dft", "energy_above_hull_meV_per_atom": 7, "magnetic_order": "none"}, "notes_on_the_results": {"notes": ["Without the coupling, neither edge is a threefold level that lies clear of the other bands, so no split-off energy is given."]}, "run_times": {"this_property": ["r²SCAN+SOC single point with band energies (16 atoms, 32 k-points, with a search for the band edges over many further k-points): 4.0 min on 16 vCPUs (Intel Xeon)."]}}